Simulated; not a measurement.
{"material": "amorphous La₂Si₂O₇ on Si", "family": "amorphous insulators on silicon, germanium and other cubic channels", "design": {"channel": "Si", "host": "Si", "guest": "La", "share": 0.5, "nitrogen": 0}, "what": "one periodic stack of amorphous La₂Si₂O₇ and Si(001), with two interfaces", "formula": "La20O86Si108", "method": "A stack is periodic, with two abrupt interfaces on Si(001), and has no native oxide, interlayer, hydrogen or fixed charge. The insulator has just enough extra anions to take the electrons of the faces' cut bonds. The insulator was melted and quenched between the faces by the learned potential PET-MAD, with every mass set to 25 u, under restraints that keep the channel whole, its back bonds free of anions, the anions apart and the film unpolarised. Then r²SCAN relaxed it for up to about eight steps at one k-point, with the channel's inner planes held, and lined up the two sides by the potentials at their atoms. The insulator's edges are medians over 6 cells of the glass alone, which PET-MAD quenched and r²SCAN relaxed. They are from PBE0 with 1/ε∞ of exact exchange, in one snapshot of PET-MAD's zero-point and 300 K vibrations. The channel's edges are HSE06's at r²SCAN's lattice, with the valence edge raised as spin–orbit coupling raises r²SCAN's. The code is our DFT code, but for the channel's lattice and spin–orbit shift and the glass's ε∞, which are VASP's.", "check_against_measurements": {"summary": "This method failed its check, against internal photoemission from one group on 12 channels and photoemission from seven groups on silicon. Between channels, a change in the insulator's conduction edge over the channel's valence edge was 0.68 eV off (root mean square), where 0.5 was allowed and predicting no change gives 0.70. A change of insulator was 0.69 eV off for electrons, against 0.64, and 0.87 for holes, against 0.92. Without silica, both were about twice as far off as predicting no change. Against internal photoemission, the conduction edges of insulators other than silica lay 0.5 eV too low on silicon, on average, and 0.5 eV too high on germanium. Barriers for holes were 0.7 eV too high on average, and Al₂O₃'s and HfO₂'s on silicon 0.9 to 2.3 eV too high. Nine of the alloy channels weren't compared, SiGe among them. The channel's gap, which the barrier for electrons subtracts, is unchecked, as are the density, the permittivity and the bonds.", "properties": {}}, "caveats": ["The potential feels no long-range field, and it sets where the ions near the interface end up, and so the interface's dipole. Melting eight pairs again in r²SCAN moved their mean barriers by up to 0.7 eV, and the standard errors leave that out.", "A stack has a gap if r²SCAN gives it over 0.3 eV at its one k-point. The others are averaged in, and the mean is unsound if they are the majority.", "By our own rule, a cell is partly crystallised if its cations' strongest Bragg peak is over half a perfect crystal's. Glassy ones have 0.15 to 0.4 of it, and some lie between.", "The hybrid's gaps of these glasses can miss those of real films by about 2 eV either way. Silica's is 9.9 eV against a measured 8.9 (Afanas'ev and Stesmans, 2000)."], "against_photoemission": "This very pair wasn't compared. In the check's AlLaO₃ on Si, the insulator's conduction edge over the channel's valence edge is within 0.1 eV of one group's measured value, and the barrier for holes is 0.36 eV above what follows from that group's gap of the insulator. In the check's Si₀.₆Hf₀.₄O₂ on Si, the insulator's conduction edge over the channel's valence edge is 0.28 eV above one group's measured value, and the barrier for holes is 1.22 eV above one group's measured value. In the check's LaLuO₃ on Si, the insulator's conduction edge over the channel's valence edge is 0.12 eV below one group's measured value, and the barrier for holes is 0.21 eV above what follows from that group's gap of the insulator. In the check's LaScO₃ on Si, the insulator's conduction edge over the channel's valence edge is 0.18 eV below one group's measured value, and the barrier for holes is within 0.1 eV of what follows from that group's gap of the insulator. In the check's SiO₂ on Si, the insulator's conduction edge over the channel's valence edge is 0.11 eV below the median of 3 series of measurements (whose values span 0.2 eV), and the barrier for holes is 1.13 eV above the median of 5 series of measurements (whose values span 0.5 eV). This design may miss by another amount.", "this_stack": {"electron_barrier_ev": 2.848, "hole_barrier_ev": 2.785, "r2scan_gap_at_one_k_point_ev": 0.036}, "mean_of_all_stacks": {"electron_barrier_ev": 2.336, "hole_barrier_ev": 3.301, "percent_with_a_gap": 80.0}, "partly_crystallised": false, "strongest_bragg_peak_of_the_cations": 0.222, "mean_atom_of_the_channel_faces": {"bonds_to_insulator_anions": 2.0, "bonds_to_insulator_cations": 0.0, "bonds_along_the_face": 0.125, "share_with_under_four_bonds": 0.0}, "largest_force_left_ev_angstrom": 0.326, "quench_ps": 14.4, "structure_from_learned_potential": {"lattice_angstrom": [[10.88, 0.0, 0.0], [0.0, 10.88, 0.0], [0.0, 0.0, 30.583]], "sites_fractional": [["Si", 0.9453, 0.9524, 0.4442], ["Si", 0.2715, 0.2738, 0.4454], ["Si", 0.0335, 0.5168, 0.4436], ["Si", 0.2346, 0.7305, 0.4378], ["Si", 0.5246, 0.0317, 0.4478], ["Si", 0.7306, 0.2453, 0.4457], ["Si", 0.4765, 0.4872, 0.4404], ["Si", 0.7852, 0.7901, 0.4393], ["Si", 0.1286, 0.3715, 0.3985], ["Si", 0.3751, 0.1259, 0.4022], ["Si", 0.1149, 0.8767, 0.4012], ["Si", 0.372, 0.6226, 0.3936], ["Si", 0.6242, 0.3792, 0.3989], ["Si", 0.8733, 0.1256, 0.4038], ["Si", 0.6242, 0.8822, 0.4001], ["Si", 0.8812, 0.6264, 0.4009], ["Si", 0.9984, 0.2464, 0.357], ["Si", 0.2477, 0.0004, 0.3579], ["Si", 0.0004, 0.7501, 0.3548], ["Si", 0.2469, 0.4963, 0.3528], ["Si", 0.4998, 0.2491, 0.3559], ["Si", 0.7505, 0.005, 0.3558], ["Si", 0.5025, 0.753, 0.3553], ["Si", 0.7525, 0.5033, 0.3565], ["Si", 0.125, 0.125, 0.3113], ["Si", 0.375, 0.375, 0.3113], ["Si", 0.125, 0.625, 0.3113], ["Si", 0.375, 0.875, 0.3113], ["Si", 0.625, 0.125, 0.3113], ["Si", 0.875, 0.375, 0.3113], ["Si", 0.625, 0.625, 0.3113], ["Si", 0.875, 0.875, 0.3113], ["Si", 0.0, 0.0, 0.2668], ["Si", 0.25, 0.25, 0.2668], ["Si", 0.0, 0.5, 0.2668], ["Si", 0.25, 0.75, 0.2668], ["Si", 0.5, 0.0, 0.2668], ["Si", 0.75, 0.25, 0.2668], ["Si", 0.5, 0.5, 0.2668], ["Si", 0.75, 0.75, 0.2668], ["Si", 0.125, 0.375, 0.2223], ["Si", 0.375, 0.125, 0.2223], ["Si", 0.125, 0.875, 0.2223], ["Si", 0.375, 0.625, 0.2223], ["Si", 0.625, 0.375, 0.2223], ["Si", 0.875, 0.125, 0.2223], ["Si", 0.625, 0.875, 0.2223], ["Si", 0.875, 0.625, 0.2223], ["Si", 0.0, 0.25, 0.1779], ["Si", 0.25, 0.0, 0.1779], ["Si", 0.0, 0.75, 0.1779], ["Si", 0.25, 0.5, 0.1779], ["Si", 0.5, 0.25, 0.1779], ["Si", 0.75, 0.0, 0.1779], ["Si", 0.5, 0.75, 0.1779], ["Si", 0.75, 0.5, 0.1779], ["Si", 0.125, 0.125, 0.1334], ["Si", 0.375, 0.375, 0.1334], ["Si", 0.125, 0.625, 0.1334], ["Si", 0.375, 0.875, 0.1334], ["Si", 0.625, 0.125, 0.1334], ["Si", 0.875, 0.375, 0.1334], ["Si", 0.625, 0.625, 0.1334], ["Si", 0.875, 0.875, 0.1334], ["Si", 0.9996, 0.9961, 0.0889], ["Si", 0.249, 0.2548, 0.0896], ["Si", 0.9987, 0.5033, 0.0864], ["Si", 0.2503, 0.7492, 0.0871], ["Si", 0.4976, 0.0012, 0.0884], ["Si", 0.751, 0.2542, 0.0865], ["Si", 0.5012, 0.4976, 0.0873], ["Si", 0.7435, 0.7576, 0.0883], ["Si", 0.1292, 0.3757, 0.0443], ["Si", 0.3821, 0.1387, 0.0459], ["Si", 0.1252, 0.8756, 0.0426], ["Si", 0.3718, 0.6184, 0.042], ["Si", 0.6237, 0.3757, 0.0391], ["Si", 0.8758, 0.12, 0.0442], ["Si", 0.6153, 0.8771, 0.0406], ["Si", 0.8685, 0.6374, 0.0437], ["Si", 0.0064, 0.1765, 0.9863], ["Si", 0.2429, 0.0263, 0.0064], ["Si", 0.9933, 0.7567, 0.9967], ["Si", 0.2753, 0.4657, 0.9976], ["Si", 0.4959, 0.2513, 0.9921], ["Si", 0.7168, 0.032, 0.0002], ["Si", 0.5148, 0.721, 0.9973], ["Si", 0.7298, 0.5292, 0.9991], ["O", 0.9637, 0.9849, 0.4963], ["O", 0.4913, 0.989, 0.4967], ["O", 0.8077, 0.3817, 0.7634], ["O", 0.6176, 0.8598, 0.8226], ["O", 0.0692, 0.9448, 0.9027], ["La", 0.8653, 0.0894, 0.6127], ["O", 0.0324, 0.9576, 0.5783], ["O", 0.4281, 0.7953, 0.5757], ["O", 0.7597, 0.4318, 0.5677], ["O", 0.2554, 0.1203, 0.8941], ["O", 0.6254, 0.5926, 0.8676], ["La", 0.5195, 0.9254, 0.6743], ["O", 0.6487, 0.7101, 0.5765], ["O", 0.8311, 0.2879, 0.9038], ["La", 0.4987, 0.1008, 0.5705], ["O", 0.545, 0.1926, 0.6518], ["Si", 0.3624, 0.4614, 0.5997], ["La", 0.0598, 0.4955, 0.7393], ["Si", 0.7795, 0.2971, 0.5465], ["O", 0.307, 0.8805, 0.8905], ["La", 0.854, 0.5966, 0.5275], ["O", 0.9889, 0.756, 0.5228], ["O", 0.1692, 0.9792, 0.8291], ["O", 0.4524, 0.7549, 0.9468], ["O", 0.4802, 0.1589, 0.8574], ["O", 0.9438, 0.2527, 0.8132], ["O", 0.7891, 0.2694, 0.6607], ["O", 0.6559, 0.8414, 0.733], ["La", 0.4422, 0.518, 0.9025], ["Si", 0.6909, 0.4765, 0.7537], ["O", 0.3309, 0.3419, 0.8805], ["O", 0.3322, 0.3107, 0.7317], ["Si", 0.5056, 0.692, 0.6006], ["La", 0.3254, 0.2405, 0.6576], ["O", 0.472, 0.221, 0.9362], ["O", 0.1489, 0.1806, 0.6143], ["Si", 0.7479, 0.5858, 0.8367], ["O", 0.8451, 0.9546, 0.8809], ["O", 0.3665, 0.3219, 0.5805], ["La", 0.5042, 0.2179, 0.7828], ["O", 0.7261, 0.0465, 0.6753], ["O", 0.6888, 0.19, 0.5641], ["O", 0.1376, 0.4867, 0.8183], ["Si", 0.8154, 0.326, 0.8157], ["Si", 0.5603, 0.8572, 0.7738], ["O", 0.763, 0.9813, 0.952], ["O", 0.8198, 0.4559, 0.8424], ["O", 0.2337, 0.5147, 0.9458], ["O", 0.0699, 0.4572, 0.6593], ["O", 0.3371, 0.6017, 0.8503], ["Si", 0.1026, 0.5712, 0.9273], ["La", 0.4517, 0.57, 0.7154], ["La", 0.2732, 0.8952, 0.7664], ["La", 0.9784, 0.8536, 0.8288], ["O", 0.7002, 0.238, 0.8251], ["Si", 0.7244, 0.8335, 0.5951], ["O", 0.0546, 0.6434, 0.9689], ["O", 0.7219, 0.5983, 0.7839], ["O", 0.1508, 0.69, 0.6393], ["La", 0.1616, 0.9758, 0.641], ["O", 0.9172, 0.9538, 0.7684], ["O", 0.6583, 0.206, 0.7311], ["La", 0.6733, 0.8066, 0.8915], ["O", 0.5564, 0.4302, 0.7697], ["O", 0.2442, 0.2088, 0.8006], ["O", 0.8332, 0.7, 0.851], ["La", 0.5038, 0.7635, 0.5051], ["O", 0.1504, 0.1321, 0.9856], ["O", 0.9791, 0.5639, 0.5924], ["O", 0.7297, 0.7459, 0.4856], ["La", 0.8655, 0.8177, 0.7082], ["Si", 0.8969, 0.3846, 0.9344], ["Si", 0.9601, 0.8906, 0.5391], ["O", 0.8004, 0.4833, 0.9543], ["O", 0.2349, 0.6099, 0.7165], ["Si", 0.4046, 0.8947, 0.9306], ["O", 0.3769, 0.3798, 0.4543], ["Si", 0.103, 0.5551, 0.6212], ["O", 0.4606, 0.5594, 0.5803], ["O", 0.9542, 0.1024, 0.9437], ["O", 0.1237, 0.6532, 0.8841], ["Si", 0.1942, 0.6164, 0.8371], ["O", 0.9175, 0.2484, 0.5593], ["O", 0.3929, 0.3826, 0.9815], ["O", 0.9322, 0.8378, 0.9574], ["O", 0.0954, 0.815, 0.7117], ["O", 0.1396, 0.6205, 0.4512], ["O", 0.6258, 0.9423, 0.6034], ["O", 0.3715, 0.0388, 0.6268], ["O", 0.5211, 0.7022, 0.6524], ["Si", 0.1976, 0.7299, 0.6885], ["O", 0.5322, 0.563, 0.4798], ["Si", 0.6715, 0.1874, 0.6793], ["O", 0.975, 0.0329, 0.674], ["La", 0.8279, 0.487, 0.6482], ["O", 0.5274, 0.959, 0.9141], ["O", 0.2156, 0.5013, 0.5891], ["Si", 0.2209, 0.2188, 0.7487], ["O", 0.6281, 0.1386, 0.4542], ["O", 0.2117, 0.2264, 0.4898], ["O", 0.1554, 0.7244, 0.8035], ["O", 0.0113, 0.4611, 0.9098], ["O", 0.7672, 0.3075, 0.4922], ["La", 0.1273, 0.2967, 0.5544], ["La", 0.6733, 0.1409, 0.8987], ["O", 0.3273, 0.9577, 0.9691], ["Si", 0.3829, 0.2068, 0.893], ["O", 0.2418, 0.0898, 0.7212], ["La", 0.9018, 0.1401, 0.7357], ["O", 0.8139, 0.8942, 0.5575], ["O", 0.6711, 0.5112, 0.7029], ["O", 0.6223, 0.6246, 0.9769], ["O", 0.3807, 0.4569, 0.652], ["O", 0.0867, 0.2737, 0.7352], ["O", 0.8039, 0.7904, 0.6359], ["O", 0.45, 0.7554, 0.7641], ["O", 0.9891, 0.4647, 0.4899], ["O", 0.314, 0.7875, 0.4759], ["La", 0.1193, 0.2951, 0.8528], ["O", 0.6252, 0.145, 0.9843], ["Si", 0.1996, 0.9818, 0.8806], ["Si", 0.9207, 0.9641, 0.9281], ["O", 0.3111, 0.8274, 0.6844], ["O", 0.98, 0.3183, 0.9719], ["O", 0.4813, 0.9865, 0.7615], ["O", 0.912, 0.6039, 0.7064]]}, "structure_after_r2scan": {"lattice_angstrom": [[10.88, 0.0, 0.0], [0.0, 10.88, 0.0], [0.0, 0.0, 30.583]], "sites_fractional": [["Si", 0.9479, 0.9475, 0.4423], ["Si", 0.2748, 0.27, 0.4466], ["Si", 0.034, 0.5116, 0.4448], ["Si", 0.2318, 0.7272, 0.4412], ["Si", 0.5284, 0.0271, 0.4459], ["Si", 0.7286, 0.2417, 0.4481], ["Si", 0.4789, 0.4812, 0.4421], ["Si", 0.7877, 0.7866, 0.4399], ["Si", 0.131, 0.3688, 0.3996], ["Si", 0.3771, 0.1238, 0.4022], ["Si", 0.1178, 0.8732, 0.401], ["Si", 0.3732, 0.6218, 0.3962], ["Si", 0.6257, 0.3759, 0.3997], ["Si", 0.8734, 0.1248, 0.4049], ["Si", 0.6287, 0.8795, 0.3995], ["Si", 0.8818, 0.6225, 0.4017], ["Si", 0.9985, 0.2466, 0.3575], ["Si", 0.2485, 0.9993, 0.3577], ["Si", 0.0003, 0.7477, 0.3551], ["Si", 0.2481, 0.497, 0.354], ["Si", 0.5, 0.2485, 0.356], ["Si", 0.7518, 0.006, 0.3557], ["Si", 0.5013, 0.7516, 0.3558], ["Si", 0.7522, 0.5017, 0.3567], ["Si", 0.125, 0.125, 0.3113], ["Si", 0.375, 0.375, 0.3113], ["Si", 0.125, 0.625, 0.3113], ["Si", 0.375, 0.875, 0.3113], ["Si", 0.625, 0.125, 0.3113], ["Si", 0.875, 0.375, 0.3113], ["Si", 0.625, 0.625, 0.3113], ["Si", 0.875, 0.875, 0.3113], ["Si", 0.0, 0.0, 0.2668], ["Si", 0.25, 0.25, 0.2668], ["Si", 0.0, 0.5, 0.2668], ["Si", 0.25, 0.75, 0.2668], ["Si", 0.5, 0.0, 0.2668], ["Si", 0.75, 0.25, 0.2668], ["Si", 0.5, 0.5, 0.2668], ["Si", 0.75, 0.75, 0.2668], ["Si", 0.125, 0.375, 0.2223], ["Si", 0.375, 0.125, 0.2223], ["Si", 0.125, 0.875, 0.2223], ["Si", 0.375, 0.625, 0.2223], ["Si", 0.625, 0.375, 0.2223], ["Si", 0.875, 0.125, 0.2223], ["Si", 0.625, 0.875, 0.2223], ["Si", 0.875, 0.625, 0.2223], ["Si", 0.0, 0.25, 0.1779], ["Si", 0.25, 0.0, 0.1779], ["Si", 0.0, 0.75, 0.1779], ["Si", 0.25, 0.5, 0.1779], ["Si", 0.5, 0.25, 0.1779], ["Si", 0.75, 0.0, 0.1779], ["Si", 0.5, 0.75, 0.1779], ["Si", 0.75, 0.5, 0.1779], ["Si", 0.125, 0.125, 0.1334], ["Si", 0.375, 0.375, 0.1334], ["Si", 0.125, 0.625, 0.1334], ["Si", 0.375, 0.875, 0.1334], ["Si", 0.625, 0.125, 0.1334], ["Si", 0.875, 0.375, 0.1334], ["Si", 0.625, 0.625, 0.1334], ["Si", 0.875, 0.875, 0.1334], ["Si", 0.0007, 0.9933, 0.0894], ["Si", 0.2483, 0.2538, 0.09], ["Si", 0.9955, 0.506, 0.0876], ["Si", 0.2509, 0.7479, 0.0881], ["Si", 0.4975, 0.0006, 0.0891], ["Si", 0.7516, 0.2525, 0.0871], ["Si", 0.5028, 0.4951, 0.0879], ["Si", 0.7423, 0.7591, 0.0895], ["Si", 0.1344, 0.3873, 0.0469], ["Si", 0.3806, 0.1365, 0.0474], ["Si", 0.1253, 0.8707, 0.0435], ["Si", 0.3716, 0.6162, 0.044], ["Si", 0.624, 0.3717, 0.0397], ["Si", 0.8714, 0.1125, 0.0461], ["Si", 0.6123, 0.8742, 0.0415], ["Si", 0.8676, 0.6396, 0.0458], ["Si", 0.9987, 0.168, 0.9886], ["Si", 0.2411, 0.0235, 0.0088], ["Si", 0.9948, 0.7517, 0.9978], ["Si", 0.2807, 0.466, 0.9982], ["Si", 0.4939, 0.2449, 0.9935], ["Si", 0.7138, 0.0268, 0.0017], ["Si", 0.5124, 0.7179, 0.9995], ["Si", 0.7304, 0.5298, 0.0025], ["O", 0.9787, 0.978, 0.4938], ["O", 0.4886, 0.9761, 0.4936], ["O", 0.8176, 0.3714, 0.7672], ["O", 0.6134, 0.859, 0.819], ["O", 0.0663, 0.9406, 0.9028], ["La", 0.8517, 0.0783, 0.6131], ["O", 0.0288, 0.9641, 0.5774], ["O", 0.438, 0.8043, 0.5764], ["O", 0.7602, 0.4325, 0.5712], ["O", 0.2539, 0.1138, 0.8956], ["O", 0.6321, 0.5832, 0.8693], ["La", 0.5204, 0.9288, 0.6687], ["O", 0.6562, 0.7132, 0.5749], ["O", 0.8109, 0.2889, 0.9157], ["La", 0.4941, 0.0979, 0.5601], ["O", 0.5444, 0.1848, 0.6787], ["Si", 0.3814, 0.4593, 0.5957], ["La", 0.0816, 0.5133, 0.7377], ["Si", 0.7751, 0.2976, 0.5491], ["O", 0.3022, 0.8743, 0.8935], ["La", 0.857, 0.5928, 0.5282], ["O", 0.9916, 0.7515, 0.5289], ["O", 0.1701, 0.9758, 0.8293], ["O", 0.4461, 0.7507, 0.9506], ["O", 0.4806, 0.1506, 0.8591], ["O", 0.9336, 0.2275, 0.8224], ["O", 0.7958, 0.251, 0.6695], ["O", 0.6529, 0.8219, 0.7306], ["La", 0.4453, 0.5084, 0.9001], ["Si", 0.7017, 0.4636, 0.7541], ["O", 0.3301, 0.3346, 0.8812], ["O", 0.3266, 0.3309, 0.728], ["Si", 0.5136, 0.696, 0.5989], ["La", 0.3424, 0.2474, 0.6551], ["O", 0.467, 0.2137, 0.9385], ["O", 0.1635, 0.1907, 0.6118], ["Si", 0.7558, 0.5744, 0.8384], ["O", 0.8413, 0.9476, 0.8824], ["O", 0.3956, 0.3201, 0.578], ["La", 0.5187, 0.2008, 0.7821], ["O", 0.7263, 0.0264, 0.6771], ["O", 0.6805, 0.1956, 0.5678], ["O", 0.1455, 0.4849, 0.8186], ["Si", 0.817, 0.3171, 0.819], ["Si", 0.5565, 0.8492, 0.7698], ["O", 0.764, 0.9789, 0.9541], ["O", 0.8311, 0.4471, 0.8461], ["O", 0.2375, 0.5123, 0.9476], ["O", 0.091, 0.4523, 0.6616], ["O", 0.3375, 0.6051, 0.8527], ["Si", 0.1036, 0.5628, 0.9288], ["La", 0.4681, 0.5651, 0.7126], ["La", 0.2701, 0.8916, 0.7627], ["La", 0.9764, 0.8505, 0.8286], ["O", 0.6914, 0.2483, 0.8321], ["Si", 0.7292, 0.8405, 0.5893], ["O", 0.0563, 0.6379, 0.9706], ["O", 0.7252, 0.5834, 0.7861], ["O", 0.16, 0.6827, 0.6358], ["La", 0.1668, 0.9892, 0.635], ["O", 0.9293, 0.9425, 0.7664], ["O", 0.7057, 0.1665, 0.7444], ["La", 0.6659, 0.8038, 0.8861], ["O", 0.5663, 0.4125, 0.7668], ["O", 0.285, 0.1922, 0.7962], ["O", 0.8359, 0.6936, 0.8518], ["La", 0.5006, 0.7517, 0.5035], ["O", 0.145, 0.1312, 0.9914], ["O", 0.9928, 0.5376, 0.5921], ["O", 0.7328, 0.7403, 0.4864], ["La", 0.8661, 0.8153, 0.7037], ["Si", 0.897, 0.3824, 0.9403], ["Si", 0.9632, 0.8918, 0.5377], ["O", 0.8127, 0.4929, 0.9598], ["O", 0.2569, 0.6194, 0.7125], ["Si", 0.4013, 0.8899, 0.9328], ["O", 0.3786, 0.3762, 0.4572], ["Si", 0.1179, 0.5437, 0.6204], ["O", 0.4669, 0.5676, 0.5757], ["O", 0.9556, 0.0986, 0.9444], ["O", 0.1214, 0.6444, 0.8855], ["Si", 0.1948, 0.6149, 0.8385], ["O", 0.9111, 0.2468, 0.5636], ["O", 0.3953, 0.3776, 0.9849], ["O", 0.9356, 0.8386, 0.9604], ["O", 0.0999, 0.8016, 0.7107], ["O", 0.1363, 0.6177, 0.4544], ["O", 0.6345, 0.9518, 0.5994], ["O", 0.3878, 0.051, 0.6224], ["O", 0.5287, 0.7002, 0.6508], ["Si", 0.2072, 0.7334, 0.6834], ["O", 0.5393, 0.5516, 0.482], ["Si", 0.686, 0.1652, 0.6919], ["O", 0.9807, 0.0289, 0.6722], ["La", 0.8439, 0.464, 0.6493], ["O", 0.5259, 0.951, 0.9168], ["O", 0.2303, 0.4892, 0.5886], ["Si", 0.235, 0.2273, 0.7476], ["O", 0.6254, 0.1369, 0.4598], ["O", 0.219, 0.2212, 0.4919], ["O", 0.1535, 0.7211, 0.8045], ["O", 0.0148, 0.448, 0.9148], ["O", 0.7657, 0.3059, 0.4947], ["La", 0.1186, 0.3013, 0.5514], ["La", 0.6725, 0.1369, 0.9], ["O", 0.3263, 0.9587, 0.9711], ["Si", 0.3817, 0.1995, 0.8935], ["O", 0.2296, 0.1062, 0.7159], ["La", 0.932, 0.1337, 0.7361], ["O", 0.8138, 0.9033, 0.551], ["O", 0.6887, 0.4991, 0.7032], ["O", 0.6204, 0.6215, 0.9811], ["O", 0.4041, 0.4594, 0.648], ["O", 0.0966, 0.285, 0.7551], ["O", 0.8162, 0.8095, 0.6299], ["O", 0.4417, 0.7509, 0.7646], ["O", 0.9922, 0.4565, 0.4916], ["O", 0.3044, 0.7813, 0.4816], ["La", 0.1327, 0.2831, 0.8404], ["O", 0.6215, 0.1404, 0.9875], ["Si", 0.1978, 0.9767, 0.8809], ["Si", 0.9193, 0.96, 0.9287], ["O", 0.3094, 0.8424, 0.6796], ["O", 0.9757, 0.3141, 0.9797], ["O", 0.4799, 0.9794, 0.757], ["O", 0.9192, 0.5987, 0.7053]]}, "definitions": "The barrier for holes is the channel's valence edge less the insulator's, and that for electrons is the insulator's conduction edge less the channel's. By our own rule, the glass's valence edge passes over one filled level for every 20 anions, which in oxides usually puts it 0.2 to 0.7 eV under the highest, and with nitrogen can put it further. Its conduction edge passes over up to as many empty levels that are spread over fewer than ten atoms.", "run_times": ["r²SCAN and HSE06 on the channel's crystal in our DFT code (8 atoms): 26 s on 16 vCPUs (Intel Xeon).", "melt, quench and vibrations of the glass with PET-MAD, 6 runs (99 atoms): 2,179 to 2,580 s each on 4 vCPUs (AMD EPYC).", "r²SCAN relaxation of the glass in our DFT code, 6 runs (99 atoms): 121 to 336 s each on 16 vCPUs (AMD EPYC, Intel Xeon).", "levels of the glass in our DFT code, once with HSE06 and twice with dielectric-dependent PBE0, 6 runs (99 atoms): 197 to 767 s each on 16 vCPUs (AMD EPYC, Intel Xeon).", "melt and quench of the insulator on the channel with PET-MAD, 10 runs (214 atoms): 912 to 1,301 s each on 16 vCPUs (AMD EPYC).", "r²SCAN relaxation of the stack in our DFT code, 10 runs (214 atoms): 134 to 313 s each on 16 vCPUs (AMD EPYC, Intel Xeon)."]}